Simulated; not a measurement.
{"formula": "Sr2AgIn3Sn4", "space_group": "P-4m2", "property": "plasma frequency and Fermi velocity", "method": {"name": "r²SCAN", "program": "The DFT code and BoltzTraP2 26.3.1", "known_error": "In our tests on 28 metals, its plasma frequencies missed the measured ones by 13% in the median and were mostly too high, most of all in the magnets Fe and FeSn, at 1.7 and 2.6 times the measured."}, "notes": ["BoltzTraP2 interpolated the bands from 3078 irreducible k-points. The sums over the Fermi surface are at 300 K, without spin–orbit coupling. The plasma frequency is Drude's, unscreened. All electrons are taken to have one mean free path λ, which isn't calculated. Correlations that make electrons heavier are left out.", "The remaining notes are on the crystal's structure and ground state.", "r²SCAN puts grey tin, the reference for Sn, about 0.1 eV per atom too far below white tin, the metal (against the real difference in Mehl et al., arXiv:2010.07168). So a metal's formation energy can be about 0.1 eV too high for each Sn atom, as our fit to measured intermetallics also finds, with a wide scatter. That changes its energy above the hull only where elemental Sn is a competing phase."], "structure": {"cell": {"a": 5.095, "c": 11.361}, "sites": [["Sr", "2g", 0, 0.5, 0.2348], ["Ag", "1a", 0, 0, 0], ["In", "1b", 0.5, 0.5, 0], ["In", "2g", 0, 0.5, 0.6299], ["Sn", "1c", 0.5, 0.5, 0.5], ["Sn", "1d", 0, 0, 0.5], ["Sn", "2g", 0, 0.5, 0.8754]], "relaxed_in": "r²SCAN", "starting_structure": "a calculated one from the Alexandria database"}, "values": {"plasma_frequency_eV": 4.66, "rms_fermi_velocity_1e5_m_per_s": 9.21, "resistivity_times_mean_free_path_1e-16_ohm_m2": 22.7, "lowest_plasma_frequency_eV": 1.62, "highest_plasma_frequency_eV": 5.59, "resistivity_times_mean_free_path_along_best_axis_1e-16_ohm_m2": 16.2, "resistivity_times_mean_free_path_along_worst_axis_1e-16_ohm_m2": 116}, "ground_state": {"method": "r²SCAN", "program": "dft", "energy_above_hull_meV_per_atom": 99, "magnetic_order": "none"}, "notes_on_the_results": {"notes": ["The plasma frequency is 5.59 eV in the ab plane and 1.62 along c, with a root mean square of 4.66. On their own k-mesh, these sums have 0.29 states per eV and atom at the Fermi level.", "The resistivity times λ is 16.2 × 10⁻¹⁶ Ω m² in the ab plane and 116 along c, with a harmonic mean of 22.7."]}, "run_times": {"this_property": ["r²SCAN single point with band energies (10 atoms, 144 k-points, bands at 40 k-points): 28 s on 4 vCPUs (AMD EPYC).", "r²SCAN single point with band energies, 11 runs (10 atoms, 144 k-points): from 19 s (bands at 75 k-points) to 1.7 min (bands at 1,539 k-points) on 16 vCPUs, summing to 10 min.", "BoltzTraP2, band interpolation and Boltzmann transport, 6 runs (10 atoms, 7 bands): from 6 s (192 irreducible k-points) to 78 s (3,078 irreducible k-points) on 4 vCPUs (Intel Xeon), summing to 2.0 min.", "Together these used 2.9 vCPU-hours."]}}